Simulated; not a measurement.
{"formula": "Ca2IrAg", "space_group": "P4/mmm", "property": "Bader charges", "method": {"name": "r²SCAN, with Bader's analysis of the density", "program": "our DFT code", "known_error": "In our tests on over 100 crystals, our DFT code's and VASP's mean charges of an element differed by 0.01 e in the median, and by about 0.3 e at most, in perchlorates, where our DFT code's match a calculation with all the electrons."}, "notes": ["A Bader charge is not an oxidation state: in a salt it's usually smaller, and in an alloy it also counts how the atoms share the space.", "Our own script averages the atoms' charges, and gives any maximum of the density on a bond between two like atoms of a non-metal or metalloid to those atoms.", "Electrons between the atoms, as in an electride, count as an atom's unless the density has a maximum there.", "The values leave out spin–orbit coupling."], "values": {"mean_charges_e": {"Ca": 1.3, "Ir": -1.69, "Ag": -0.91}, "mean_basin_volumes_Å3": {"Ca": 13.4, "Ir": 30.4, "Ag": 30.9}}, "structure": {"cell": {"a": 3.417, "c": 7.544}, "sites": [["Ca", "2g", 0, 0, 0.2209], ["Ir", "1c", 0.5, 0.5, 0], ["Ag", "1d", 0.5, 0.5, 0.5]], "relaxed_in": "r²SCAN", "starting_structure": "a calculated one from the Alexandria database"}, "ground_state": {"method": "r²SCAN", "program": "our DFT code", "energy_above_hull_meV_per_atom": 97, "magnetic_order": "none"}, "run_times": {"this_property": ["Our DFT code, r²SCAN single point with Bader charges (4 atoms, 2,352 k-points): 21 s on 4 vCPUs (Intel Xeon)."]}}